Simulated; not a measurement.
{"formula": "Pd5Pt2Au", "space_group": "C2/m", "property": "relaxed structure and formation energy", "method": {"name": "r²SCAN", "program": "dft", "known_error": "On alloys and other crystals with few anions or none in our tests, it missed measured formation enthalpies by 0.05 eV per atom and volumes by 1.5% on average. Its competing phases and elements may have used any of our builds. Put on one zero, their energies agreed within 0.13 meV per atom in nine of ten, but about one magnetic run in fifty ended in another state."}, "notes": ["A learned potential took the relaxation's first steps, and DFT finished it. No distortion of lower symmetry was looked for, except any that an order of spins or orbitals brings, so the crystal may be unstable against one.", "The values with spin–orbit coupling rest on a further run, with no atom moved and the spins started along c. All the others leave it out.", "The hull is built from a list of measured and predicted phases of these elements, in the same method. Most of those were relaxed by a learned potential and then loosely by DFT, which in a few left the potential's cell as it was.", "In our tests the cohesive energies of 22 transition metals missed by 0.4 eV per atom on average, and a compound carries its elements' errors in proportion.", "The states at the Fermi level are averaged over about 0.1 eV.", "A label such as Pd1 counts that element's sites, in the structure's order.", "The formation energy is relative to fcc Pd (ferromagnetic in r²SCAN, unlike the real metal; the moments lower that metal by about 10 meV per Pd atom), fcc Pt and fcc Au.", "Our list of phases has no other structure of this formula, so none was compared."], "caution": "Some of these results are doubtful; see the notes after them.", "values": {"formation_energy_eV_per_atom": 0.029, "energy_above_hull_meV_per_atom": 81, "cohesive_energy_eV_per_atom": 4.38, "band_gap_eV": 0.0, "states_at_fermi_level_per_eV_per_atom": 1.42, "unenhanced_sommerfeld_coefficient_mJ_per_K2_per_mol_of_atoms": 3.36, "density_g_per_cm3": 15.02, "volume_Å3_per_atom": 15.46, "magnetic_order": "ferromagnetic", "kind_of_order_is_decided_in_this_method": false, "net_moment_μB_per_formula_unit": 1.09, "formation_energy_with_spin_orbit_eV_per_atom": 0.023, "band_gap_with_spin_orbit_eV": 0.0, "dimensions_of_bonding": 3, "is_polar": false, "nearest_neighbours_Å": {"Pd–Pt": 2.7, "Pd–Pd": 2.72, "Pd–Au": 2.74}, "neighbours": {"Pd1": "8 Pd (2 at 2.72 and 6 at 2.73 Å) and 2 Pt at 2.78 Å", "Pd2": "3 Pd (1 at 2.72, 1 at 2.80 and 1 at 2.83 Å), 4 Pt (1 at 2.72, 2 at 2.74 and 1 at 2.77 Å) and 3 Au at 2.74 Å", "Pd3": "4 Pt (1 at 2.70, 2 at 2.73 and 1 at 2.74 Å), 5 Pd (3 at 2.73, 1 at 2.78 and 1 at 2.80 Å) and 1 Au at 2.75 Å", "Pt": "9 Pd at 2.70 to 2.78 Å and 1 Au at 2.83 Å", "Au": "8 Pd (6 at 2.74 and 2 at 2.75 Å) and 2 Pt at 2.83 Å"}, "lowest_mixture_of_other_formulas": [{"formula": "Pd5Pt3", "space_group": "R-3m", "share_of_atoms": 0.5, "formation_energy_eV_per_atom": -0.035, "structure_is_from": "Alexandria"}, {"formula": "PdAu", "space_group": "I4_1/amd", "share_of_atoms": 0.25, "formation_energy_eV_per_atom": -0.111, "structure_is_from": "our own calculations"}, {"formula": "Pd3Pt", "space_group": "Cmmm", "share_of_atoms": 0.25, "formation_energy_eV_per_atom": -0.026, "structure_is_by_analogy": true}], "energy_above_that_mixture_meV_per_atom": 81}, "structure": {"cell": {"a": 7.31, "b": 4.697, "c": 7.319, "beta": 100.08}, "sites": [["Pd", "2a", 0, 0, 0], ["Pd", "4i", 0.1245, 0, 0.3726], ["Pd", "4i", 0.3747, 0, 0.1231], ["Pt", "4i", 0.2488, 0, 0.7531], ["Au", "2d", 0, 0.5, 0.5]], "relaxed_in": "r²SCAN", "before_relaxation": {"source": "a calculated one from the Alexandria database", "space_group": "C2/m", "cell": {"a": 7.369, "b": 4.737, "c": 7.404, "beta": 100.55}, "sites": [["Pd", "2a", 0, 0, 0], ["Pd", "4i", 0.1244, 0, 0.3727], ["Pd", "4i", 0.3745, 0, 0.1231], ["Pt", "4i", 0.249, 0, 0.7532], ["Au", "2d", 0, 0.5, 0.5]]}}, "notes_on_the_results": {"notes": ["The magnetic order is undecided, since the lowest states are too close to rank with confidence. DFT often gives a metal weak moments that the real one lacks, so this one's may not be real.", "Its states at the Fermi level have no value with spin–orbit coupling, since the ground state and the further runs with it and without it don't all have the same net moment, which may or may not be the coupling's doing.", "Spin–orbit coupling takes its largest spin moment from 0.28 to 0.07 μB."]}, "run_times": {"relaxation_and_ground_state": ["The learned potential PET-MAD, first guess at the structure, which DFT may not use (8 atoms): 11 s on 4 vCPUs (AMD EPYC).", "r²SCAN single point, 8 runs (8 atoms): from 11 s (256 k-points, light settings) to 39 s (256 k-points, spin-polarised, light settings) on 4 vCPUs, summing to 3.7 min.", "r²SCAN single point, 2 runs (8 atoms, 768 k-points): 10 s and 21 s (spin-polarised) on 16 vCPUs (AMD EPYC).", "r²SCAN relaxation, 2 runs (8 atoms, 4 steps): 14 s (768 k-points) and 16 s (288 k-points, spin-polarised) on 16 vCPUs (AMD EPYC).", "r²SCAN single point with band energies (8 atoms, 768 k-points, bands at 478 k-points, spin-polarised): 43 s on 16 vCPUs (AMD EPYC).", "r²SCAN single point with density of states (8 atoms, 147 k-points, 1,176-point k-mesh for the density of states, spin-polarised): 14 s on 16 vCPUs (AMD EPYC).", "r²SCAN+SOC single point with density of states, 2 runs (8 atoms, 147 k-points, 1,176-point k-mesh for the density of states): 49 to 57 s each on 16 vCPUs (AMD EPYC).", "r²SCAN+SOC single point with density of states (8 atoms, 147 k-points, 1,176-point k-mesh for the density of states): 6.8 min on 16 vCPUs (AMD EPYC).", "Together these used 3.1 vCPU-hours."]}}